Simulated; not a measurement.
{"formula": "PbZnVO4(OH)", "space_group": "Pnma", "property": "spin–orbit splittings at the band edges", "method": {"name": "r²SCAN with spin–orbit coupling", "program": "dft", "known_error": "In our tests on 11 semiconductors with no atom heavier than tellurium, r²SCAN's split-off energies were typically 5% under the measured ones (in Carrier and Wei, arXiv:cond-mat/0403409), while its gaps are usually too narrow, and its spin splittings have had only one test against measurement (Sakano et al., arXiv:1205.3005)."}, "notes": ["The bands, and so the gap, were made self-consistent with spin–orbit coupling, with no atom moved.", "The crystal has an inversion, which with time reversal keeps every level twofold, so no band's spins are split.", "Coordinates of k are in the reciprocal axes of the conventional cell.", "The remaining notes are on the crystal's structure and ground state.", "In our tests on thirteen oxides of pentavalent V, the gap in r²SCAN was from 13% narrower than the measured one to 30% wider, and more often wider."], "structure": {"cell": {"a": 7.584, "b": 6.064, "c": 9.406}, "sites": [["Pb", "4c", 0.1295, 0.25, 0.3257], ["Zn", "4a", 0, 0, 0], ["V", "4c", 0.1344, 0.25, 0.6895], ["O", "4c", 0.1457, 0.25, 0.0681], ["O", "4c", 0.3127, 0.25, 0.5733], ["O", "4c", 0.4562, 0.25, 0.9146], ["O", "8d", 0.1261, 0.0114, 0.7925], ["H", "4c", 0.2584, 0.25, 0.0169]], "relaxed_in": "r²SCAN", "starting_structure": "a calculated one from the Materials Project"}, "values": {"r²SCAN_gap_without_the_coupling_eV": 3.14, "r²SCAN_gap_with_the_coupling_eV": 3.06, "valence_top_at": "Γ", "conduction_bottom_at": "near k = (0, 0.08, 0.08)", "valence_spin_splitting_meV": 0, "valence_spin_splitting_coefficient_α_eV_Å": 0, "conduction_spin_splitting_meV": 0, "conduction_spin_splitting_coefficient_α_eV_Å": 0}, "ground_state": {"method": "r²SCAN", "program": "dft", "energy_above_hull_meV_per_atom": 0, "magnetic_order": "none"}, "notes_on_the_results": {"notes": ["Without the coupling, neither edge is a threefold level that lies clear of the other bands, so no split-off energy is given."]}, "run_times": {"this_property": ["r²SCAN+SOC single point with band energies (36 atoms, 24 k-points, with a search for the band edges over many further k-points): 34 s on 16 vCPUs (AMD EPYC)."]}}